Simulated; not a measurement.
{"formula": "Th3HgC", "space_group": "Pm-3m", "property": "relaxed structure and formation energy", "method": {"name": "r²SCAN", "program": "our DFT code", "known_error": "On alloys and other crystals with few anions or none in our tests, it missed measured formation enthalpies by 0.05 eV per atom and volumes by 1.5% on average. Its competing phases and elements may have used any of our builds. Put on one zero, their energies agreed within 0.13 meV per atom in nine of ten, but about one magnetic run in fifty ended in another state."}, "notes": ["A learned potential took the relaxation's first steps, and DFT finished it. No distortion of lower symmetry was looked for, except any that an order of spins or orbitals brings, so the crystal may be unstable against one.", "The values with spin–orbit coupling rest on a further run, with no atom moved. All the others leave it out. In our tests on ThN and ThTe, the coupling raised the formation energy by 0.01 eV per atom in our DFT code, but by 0.06 and 0.03 in VASP.", "The hull is built from a list of measured and predicted phases of these elements, in the same method. Most of those were relaxed by a learned potential and then loosely by DFT, which in a few left the potential's cell as it was.", "In our tests the cohesive energies of Th to Cm missed by up to 1 eV per atom.", "The states at the Fermi level are averaged over about 0.1 eV.", "Thorium has no stable isotope, so this crystal is radioactive."], "structure": {"cell": {"a": 5.071}, "sites": [["Th", "3c", 0, 0.5, 0.5], ["Hg", "1a", 0, 0, 0], ["C", "1b", 0.5, 0.5, 0.5]], "relaxed_in": "r²SCAN", "before_relaxation": {"source": "a calculated one, made by putting other elements into a structure from the Materials Project or the Crystallography Open Database and relaxing it with the learned potential PET-OMat", "space_group": "Pm-3m", "cell": {"a": 5.075}, "sites": [["Th", "3c", 0, 0.5, 0.5], ["Hg", "1a", 0, 0, 0], ["C", "1b", 0.5, 0.5, 0.5]]}}, "values": {"formation_energy_eV_per_atom": -0.292, "energy_above_hull_meV_per_atom": 72, "cohesive_energy_eV_per_atom": 5.47, "band_gap_eV": 0.0, "states_at_fermi_level_per_eV_per_atom": 0.67, "unenhanced_sommerfeld_coefficient_mJ_per_K2_per_mol_of_atoms": 1.59, "density_g_per_cm3": 11.57, "volume_Å3_per_atom": 26.08, "magnetic_order": "none", "formation_energy_with_spin_orbit_eV_per_atom": -0.314, "band_gap_with_spin_orbit_eV": 0.0, "states_at_fermi_level_with_spin_orbit_per_eV_per_atom": 0.66, "dimensions_of_bonding": 3, "is_polar": false, "nearest_neighbours_Å": {"Th–C": 2.54, "Th–Hg": 3.59}, "neighbours": {"Th": "2 C at 2.54 Å (180° apart), 8 Th at 3.59 Å and 4 Hg at 3.59 Å", "Hg": "12 Th at 3.59 Å [cuboctahedron]", "C": "6 Th at 2.54 Å [CTh₆ octahedron]"}, "lowest_mixture_of_other_formulas": [{"formula": "Th4Hg2C", "space_group": "C2/m", "share_of_atoms": 0.6, "formation_energy_eV_per_atom": -0.354, "structure_is_by_analogy": true}, {"formula": "Th6HgC4", "space_group": "Cmcm", "share_of_atoms": 0.314, "formation_energy_eV_per_atom": -0.407, "structure_is_from": "Alexandria"}, {"formula": "Th", "share_of_atoms": 0.086}], "energy_above_that_mixture_meV_per_atom": 48}, "notes_on_the_results": {"notes": ["The formation energy is relative to fcc Th, solid Hg and graphite.", "The crystal lies 72 meV per atom above another structure of this formula, one from OQMD in space group Cmcm. That structure has a formation energy of −0.365 eV per atom and 25.7 Å³ per atom, and is listed with 10 atoms in its primitive cell. On its own mesh of k-points, that structure's gap is zero in r²SCAN.", "No lower state came from starting with parallel or opposed spins. The first, coarse run had moments, which died in the relaxation."]}, "run_times": {"relaxation_and_ground_state": ["The learned potential PET-MAD, first guess at the structure, which DFT may not use (5 atoms): 27 s on 4 vCPUs (AMD EPYC).", "Our DFT code, r²SCAN single point, 10 runs: from 3 s (5 atoms, 256 k-points, light settings) to 27 s (5 atoms, 256 k-points, spin-polarised, light settings) on 4 vCPUs, summing to 2.1 min.", "Our DFT code, r²SCAN relaxation (5 atoms, 500 k-points, spin-polarised, 4 steps): 23 s on 4 vCPUs (Intel Xeon 6975P-C).", "Our DFT code, r²SCAN single point with band energies (5 atoms, 500 k-points, bands at 78 k-points): 8 s on 4 vCPUs (AMD EPYC 9R45).", "Our DFT code, r²SCAN single point with density of states (5 atoms, 128 k-points, 1,024-point k-mesh for the density of states): 7 s on 4 vCPUs (AMD EPYC 9R45).", "Our DFT code, r²SCAN+SOC single point with density of states (5 atoms, 128 k-points, 1,024-point k-mesh for the density of states): 25 s on 4 vCPUs (Intel Xeon 6975P-C).", "Together these used 14 vCPU-minutes."]}}